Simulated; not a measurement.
{"formula": "TiCu9In2", "space_group": "R-3m", "property": "relaxed structure and formation energy", "method": {"name": "r²SCAN", "program": "dft", "known_error": "On alloys and other crystals with few anions or none in our tests, it missed measured formation enthalpies by 0.05 eV per atom and volumes by 1.5% on average. Its competing phases and elements may have used any of our builds. Put on one zero, their energies agreed within 0.13 meV per atom in nine of ten, but about one magnetic run in fifty ended in another state."}, "notes": ["A learned potential took the relaxation's first steps, and DFT finished it. No distortion of lower symmetry was looked for, except any that an order of spins or orbitals brings, so the crystal may be unstable against one.", "The hull is built from a list of measured and predicted phases of these elements, in the same method. Most of those were relaxed by a learned potential and then loosely by DFT, which in a few left the potential's cell as it was.", "In our tests the cohesive energies of 22 transition metals missed by 0.4 eV per atom on average, and a compound carries its elements' errors in proportion.", "The states at the Fermi level are averaged over about 0.1 eV.", "A label such as Cu1 counts that element's sites, in the structure's order.", "The formation energy is relative to ω-Ti (lower in r²SCAN than its usual form), fcc Cu and tetragonal In.", "Our list of phases has no other structure of this formula, so none was compared.", "r²SCAN can give a metal moments that are too large, or that the real one lacks, and can choose the wrong order."], "values": {"formation_energy_eV_per_atom": 0.011, "energy_above_hull_meV_per_atom": 77, "cohesive_energy_eV_per_atom": 3.7, "band_gap_eV": 0.0, "states_at_fermi_level_per_eV_per_atom": 0.45, "unenhanced_sommerfeld_coefficient_mJ_per_K2_per_mol_of_atoms": 1.05, "density_g_per_cm3": 8.51, "volume_Å3_per_atom": 13.81, "magnetic_order": "antiferromagnetic", "kind_of_order_is_decided_in_this_method": true, "net_moment_μB_per_formula_unit": 0.0, "dimensions_of_bonding": 3, "is_polar": false, "nearest_neighbours_Å": {"Cu–Cu": 2.42, "Cu–In": 2.77, "Ti–Cu": 2.82}, "neighbours": {"Ti": "18 Cu (6 at 2.82 and 12 at 3.15 Å) and 2 In at 3.30 Å", "Cu1": "6 Cu at 2.47 Å and 6 In at 2.91 Å [icosahedron]", "Cu2": "9 Cu (6 at 2.44 and 3 at 2.82 Å) and 3 Ti at 2.82 Å", "Cu3": "7 Cu at 2.42 to 2.47 Å, 3 In (2 at 2.77 and 1 at 3.06 Å) and 2 Ti at 3.15 Å [distorted icosahedron]", "In": "12 Cu (6 at 2.77, 3 at 2.91 and 3 at 3.06 Å), 3 In at 3.15 Å and 1 Ti at 3.30 Å"}, "lowest_mixture_of_other_formulas": [{"formula": "Cu", "share_of_atoms": 0.729}, {"formula": "Ti2In5", "space_group": "P4/mbm", "share_of_atoms": 0.219, "formation_energy_eV_per_atom": -0.251, "structure_is_from": "the Materials Project"}, {"formula": "Ti2Cu2In", "space_group": "P4_2/mnm", "share_of_atoms": 0.052, "formation_energy_eV_per_atom": -0.223, "structure_is_by_analogy": true}], "energy_above_that_mixture_meV_per_atom": 77}, "structure": {"cell": {"a": 4.885, "c": 24.05}, "sites": [["Ti", "3a", 0, 0, 0], ["Cu", "3b", 0, 0, 0.5], ["Cu", "6c", 0, 0, 0.3336], ["Cu", "18h", 0.1653, 0.8347, 0.2506], ["In", "6c", 0, 0, 0.1374]], "relaxed_in": "r²SCAN", "before_relaxation": {"source": "a calculated one from the Alexandria database", "space_group": "R-3m", "cell": {"a": 4.953, "c": 24.257}, "sites": [["Ti", "3a", 0, 0, 0], ["Cu", "3b", 0, 0, 0.5], ["Cu", "6c", 0, 0, 0.3336], ["Cu", "18h", 0.1653, 0.8347, 0.2506], ["In", "6c", 0, 0, 0.1374]]}}, "run_times": {"relaxation_and_ground_state": ["The learned potential PET-MAD, first guess at the structure, which DFT may not use (12 atoms): 11 s on 4 vCPUs (AMD EPYC).", "r²SCAN single point, 3 runs (12 atoms): from 14 s (256 k-points, light settings) to 23 s (256 k-points, spin-polarised, light settings) on 4 vCPUs (Intel Xeon), summing to 54 s.", "r²SCAN single point, 6 runs (spin-polarised): from 14 s (12 atoms, 500 k-points) to 47 s (24 atoms, 250 k-points) on 16 vCPUs, summing to 3.1 min.", "r²SCAN relaxation, 3 runs (spin-polarised, 5 steps): from 29 s (12 atoms, 256 k-points) to 2.0 min (24 atoms, 250 k-points) on 16 vCPUs (Intel Xeon), summing to 3.1 min.", "r²SCAN single point with band energies (24 atoms, 250 k-points, bands at 216 k-points, spin-polarised): 1.9 min on 16 vCPUs (Intel Xeon).", "Together these used 2.2 vCPU-hours."]}}